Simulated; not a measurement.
{"formula": "Y2ScRhAl3Ge2", "space_group": "Amm2", "property": "relaxed structure and formation energy", "method": {"name": "r²SCAN", "program": "dft", "known_error": "On alloys and other crystals with few anions or none in our tests, it missed measured formation enthalpies by 0.05 eV per atom and volumes by 1.5% on average. Its competing phases and elements may have used any of our builds. Put on one zero, their energies agreed within 0.13 meV per atom in nine of ten, but about one magnetic run in fifty ended in another state."}, "notes": ["A learned potential took the relaxation's first steps, and DFT finished it. No distortion of lower symmetry was looked for, except any that an order of spins or orbitals brings, so the crystal may be unstable against one.", "The hull is built from a list of measured and predicted phases of these elements, in the same method. Most of those were relaxed by a learned potential and then loosely by DFT, which in a few left the potential's cell as it was.", "In our tests the cohesive energies of 22 transition metals missed by 0.4 eV per atom on average, and a compound carries its elements' errors in proportion.", "The states at the Fermi level are averaged over about 0.1 eV.", "A label such as Al1 counts that element's sites, in the structure's order.", "Our list of phases has no other structure of this formula, so none was compared."], "values": {"formation_energy_eV_per_atom": -0.94, "energy_above_hull_meV_per_atom": 6, "cohesive_energy_eV_per_atom": 4.97, "band_gap_eV": 0.0, "states_at_fermi_level_per_eV_per_atom": 0.28, "unenhanced_sommerfeld_coefficient_mJ_per_K2_per_mol_of_atoms": 0.66, "density_g_per_cm3": 5.39, "volume_Å3_per_atom": 18.88, "magnetic_order": "none", "dimensions_of_bonding": 3, "is_polar": true, "nearest_neighbours_Å": {"Rh–Al": 2.6, "Al–Ge": 2.66, "Sc–Rh": 2.73, "Y–Rh": 2.88}, "neighbours": {"Y": "1 Rh at 2.88 Å, 4 Ge (2 at 2.95 and 2 at 2.97 Å), 6 Al (2 at 3.19, 2 at 3.22 and 2 at 3.27 Å), 2 Sc at 3.55 and 3.59 Å and 2 Y at 3.59 Å", "Sc": "1 Rh at 2.73 Å, 4 Ge at 2.89 Å, 6 Al (4 at 3.19 and 2 at 3.24 Å) and 4 Y (2 at 3.55 and 2 at 3.59 Å)", "Rh": "6 Al (4 at 2.60 and 2 at 2.68 Å), 1 Sc at 2.73 Å and 2 Y at 2.88 Å", "Al1": "2 Ge at 2.66 Å, 2 Rh at 2.68 Å, 2 Al at 2.76 Å, 4 Y at 3.22 Å and 2 Sc at 3.24 Å", "Al2": "2 Rh at 2.60 Å, 2 Ge at 2.67 and 2.77 Å, 2 Al at 2.71 and 2.76 Å, 4 Y (2 at 3.19 and 2 at 3.27 Å) and 2 Sc at 3.19 Å", "Ge": "3 Al (1 at 2.66, 1 at 2.67 and 1 at 2.77 Å), 2 Sc at 2.89 Å and 4 Y (2 at 2.95 and 2 at 2.97 Å)"}, "shortest_distances_of_other_pairs_Å": {"Ge–Ge": 3.8}, "lowest_mixture_of_other_formulas": [{"formula": "Y3RhAl3Ge2", "space_group": "P-62m", "share_of_atoms": 0.667, "formation_energy_eV_per_atom": -0.956, "structure_is_from": "OQMD"}, {"formula": "Sc3RhAl3Ge2", "space_group": "P-62m", "share_of_atoms": 0.333, "formation_energy_eV_per_atom": -0.928, "structure_is_from": "OQMD"}], "energy_above_that_mixture_meV_per_atom": 6}, "structure": {"cell": {"a": 4.185, "b": 11.798, "c": 6.883}, "sites": [["Y", "4d", 0, 0.2072, 0], ["Sc", "2a", 0, 0, 0.3814], ["Rh", "2a", 0, 0, 0.7776], ["Al", "2b", 0.5, 0, 0.0213], ["Al", "4e", 0.5, 0.1147, 0.6717], ["Ge", "4e", 0.5, 0.161, 0.2918]], "relaxed_in": "r²SCAN", "before_relaxation": {"source": "a calculated one from the Open Quantum Materials Database", "space_group": "Amm2", "cell": {"a": 4.198, "b": 11.858, "c": 6.91}, "sites": [["Y", "4d", 0, 0.2066, 0], ["Sc", "2a", 0, 0, 0.3828], ["Rh", "2a", 0, 0, 0.7789], ["Al", "2b", 0.5, 0, 0.0242], ["Al", "4e", 0.5, 0.1153, 0.672], ["Ge", "4e", 0.5, 0.1612, 0.2928]]}}, "notes_on_the_results": {"notes": ["The formation energy is relative to hcp Y (ferromagnetic in r²SCAN, unlike the real metal; the moments lower that metal by about 40 meV per Y atom), hcp Sc (ferromagnetic in r²SCAN, unlike the real metal; the moments lower that metal by about 40 meV per Sc atom), fcc Rh, fcc Al and diamond Ge.", "No lower state came from starting with parallel or opposed spins."]}, "run_times": {"relaxation_and_ground_state": ["The learned potential PET-MAD, first guess at the structure, which DFT may not use (9 atoms): 14 s on 4 vCPUs (AMD EPYC).", "r²SCAN single point, 9 runs (9 atoms): from 10 s (192 k-points, light settings) to 30 s (480 k-points) on 4 vCPUs (AMD EPYC), summing to 2.9 min.", "r²SCAN single point, 5 runs (18 atoms, spin-polarised, light settings): from 14 s (5×5×5 k-mesh) to 29 s (144 k-points) on 16 vCPUs (AMD EPYC), summing to 91 s.", "r²SCAN relaxation (9 atoms, 224 k-points, 5 steps): 11 s on 16 vCPUs (AMD EPYC).", "r²SCAN single point with band energies (9 atoms, 288 k-points, bands at 233 k-points): 10 s on 16 vCPUs (AMD EPYC).", "Together these used 42 vCPU-minutes."]}}